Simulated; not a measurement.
{"formula": "CoNi2CuN", "space_group": "P4/mmm", "property": "electric field gradients and quadrupole couplings", "method": {"name": "r²SCAN", "program": "our DFT code", "known_error": "In our tests on 74 crystals, none a known magnet or with a U, 83 quadrupole couplings lay typically 10% from the measured ones, but small ones can be far off, and in four salts with nearly degenerate d orbitals Fe's Mössbauer splittings were mostly 1.6 to 3 times too large."}, "notes": ["The gradients are for atoms at rest. Vzz is the tensor's principal value of largest size. A coupling is the size of eQVzz/h, for the isotope's tabulated quadrupole moment Q (Stone, IAEA, INDC(NDS)-0833, 2021).", "The gradient at Ni is less sure than the known error says. In our repeats of gradients over 0.3 × 10²¹ V/m² that passed our other checks, our DFT code's and VASP's sizes differed by over a quarter at 17 of 48 sites of Ni and 12 of 44 of Ir, against 4% of all others.", "The gradients are those of the magnetic state, whose order, uneven filling of the orbitals or slight distortion can give a site a gradient or an asymmetry that the structure's symmetry forbids. Where it makes a site's atoms differ, the largest is given. An NQR line leaves out the hyperfine field of that order, which would split it.", "The remaining notes are on the crystal's structure and ground state.", "r²SCAN can give a metal moments that are too large, or that the real one lacks, and can choose the wrong order."], "caution": "Some of these results are doubtful; see the notes after them.", "structure": {"cell": {"a": 3.722, "c": 3.699}, "sites": [["Co", "1a", 0, 0, 0], ["Ni", "2e", 0, 0.5, 0.5], ["Cu", "1c", 0.5, 0.5, 0], ["N", "1b", 0, 0, 0.5]], "relaxed_in": "r²SCAN", "starting_structure": "a calculated one from the Alexandria database"}, "values": {"sites": {"Co": {"Vzz_1e21_V_per_m2": -6.57, "asymmetry": 0.0, "isotope": "59Co", "quadrupole_coupling_size_MHz": 66.8, "highest_NQR_line_MHz": 14.3}, "Ni": {"Vzz_1e21_V_per_m2": 2.77, "asymmetry": 0.97, "isotope": "61Ni", "quadrupole_coupling_size_MHz": 10.8, "highest_NQR_line_MHz": 6.21}, "Cu": {"Vzz_1e21_V_per_m2": -1.83, "asymmetry": 0.0, "Vzz_axis": "along c", "isotope": "63Cu", "quadrupole_coupling_size_MHz": 9.73, "highest_NQR_line_MHz": 4.86}, "N": {"Vzz_1e21_V_per_m2": -0.73, "asymmetry": 0.0, "isotope": "14N", "quadrupole_coupling_size_MHz": 0.363, "highest_NQR_line_MHz": 0.272}}}, "ground_state": {"method": "r²SCAN", "program": "our DFT code", "energy_above_hull_meV_per_atom": 26, "magnetic_order": "ferromagnetic"}, "notes_on_the_results": {"notes": ["By Löwdin's projections, Cu's d orbitals hold 9.82 electrons, and dxy + dx²−y² − (dxz + dyz)/2 − dz² is −0.04, with z along the axis of Vzz. These counts move charge from anions to cations, so they compare only between sites with like neighbours, and to about 0.03 electron. A positive imbalance makes Vzz more positive, but uneven p orbitals, which aren't counted, often outweigh it.", "At Co, Ni and N, a coarser mesh of k-points may change the gradient by up to a quarter, or by 0.04 × 10²¹ V/m² where it is small.", "Where the asymmetry is near 1, Vzz's sign and axis say little."]}, "run_times": {"this_property": ["Our DFT code, r²SCAN single point with electric field gradients (5 atoms, 7,260 k-points, spin-polarised): 59 s on 16 vCPUs (AMD EPYC).", "Our DFT code, r²SCAN single point with electric field gradients (5 atoms, 3,456 k-points, spin-polarised): 1.7 min on 4 vCPUs (AMD EPYC).", "Our DFT code, r²SCAN single point (5 atoms, 1,936 k-points, spin-polarised): 72 s on 4 vCPUs (AMD EPYC).", "Together these used 27 vCPU-minutes."]}}